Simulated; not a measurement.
{"formula": "Ca8N5", "space_group": "F-43m", "property": "band gap", "method": {"name": "HSE06, without phonons or spin–orbit coupling", "program": "dft", "known_error": "We have no test on such magnets, and in our tests on 44 magnetic insulators of 3d metals HSE06 missed the measured gap by 0.7 eV on average."}, "notes": ["Whether the gap is direct is judged in the zone of the magnetic cell, which is twice as large as the crystal's primitive cell and folds its bands.", "The remaining notes are on the crystal's structure and ground state.", "r²SCAN can choose the wrong magnetic order, or give one to a crystal that really has none."], "values": {"band_gap_eV": 0.81, "gap_type": "indirect", "least_direct_gap_eV": 1.08}, "structure": {"cell": {"a": 10.195}, "sites": [["Ca", "16e", 0.1349, 0.1349, 0.1349], ["Ca", "16e", 0.6093, 0.6093, 0.6093], ["N", "4a", 0, 0, 0], ["N", "16e", 0.3776, 0.3776, 0.3776]], "relaxed_in": "r²SCAN", "starting_structure": "a calculated one from the Alexandria database"}, "ground_state": {"method": "r²SCAN", "program": "dft", "energy_above_hull_meV_per_atom": 44, "band_gap_eV": 0.65, "magnetic_order": "antiferromagnetic"}, "notes_on_the_results": {"notes": ["The remaining notes are on the crystal's structure and ground state.", "Each spin is spread over several atoms or lies between them. The spin density's absolute value adds up to 0.99 μB per formula unit, and the moments within atomic spheres, without their signs, to 0.19. The state that counts as parallel spins has a net moment of 1.00 μB per formula unit."]}, "run_times": {"this_property": ["HSE06 single point with band energies (26 atoms, 16 k-points, bands at 2 k-points, spin-polarised): 3.4 min on 16 vCPUs (Intel Xeon)."]}}